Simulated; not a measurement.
{"step": "IrF6* → IrF5* + F*", "covered_by": "Si*, 12 in the cell, or 7.6 a nm²", "face": "IrSi(011)", "about": "Part of a network of reactions for the thermal atomic layer deposition of IrSi on itself. The slab was cut from the crystal at rev-vdW-DF2's lattice (a = 5.556, b = 3.295, c = 6.265 Å), and is 7.4 Å thick, with its lowest 50% of atoms held and Si outermost. In rev-vdW-DF2 it had the lowest surface energy, by only 1 to 3%, of 38 endings of 9 low-index faces that aren't polar, each in its smallest cell, at chemical potentials midway between those of the film's equilibria with its two neighbouring solids. In rev-vdW-DF2's tests of this slab with Cl, CO and an adatom, a finer k-mesh than the energies' moved an energy of adsorption by up to 0.03 eV (1.6%), and more held layers by 0.07 eV (4.1%), where the percentages are of those energies' mean size.", "method": "Plane-wave PAW DFT in our DFT code. rev-vdW-DF2 made the structures and vibrations, from starts that learned potentials proposed, and r²SCAN+rVV10, optB88-vdW and RPBE are single points on those structures. optB88-vdW is close kin to rev-vdW-DF2, so their agreement shows little. RPBE has no dispersion, so it binds large fragments too weakly, to the slab and to each other. A star marks what is adsorbed. Energies are electronic, with no zero-point energy unless they say so. PET-MAD ran with D3 dispersion. The slab is Ir48Si48, with its lowest 48 atoms held, in a cell of 1.57 nm² by 25 Å, with a dipole correction. Its k-mesh is 2×2 shifted for structures and 2×2 shifted for energies, which are extrapolated from a Gaussian smearing of 0.2 eV. Each energy had a search for lower electronic states. rev-vdW-DF2's also tested for a magnet, and the other methods have spin only where it found one. In a bond or a structure the slab's atoms are marked (s) and the layer's (l), and z is from the slab's highest atom under the layer alone. Atoms count as bonded within 1.22 times the sum of their covalent radii plus 0.1 Å, and hollows of different stacking aren't told apart. Wavenumbers are with the slab held still, so by the reduced mass the stretch of a bond to one of its atoms is too low, by up to about half where that atom is much the lighter. The layer is held still too, so the stretch of a heavy atom's bond to one of its light atoms can be several times too low. The layer serves as the surface. Its atoms stay near their places in the lowest arrangement found in which all touch the slab, and none of the slab's moves by over about 1.8 Å. Each energy is taken against that layer alone. Whatever the equation names is added to the whole layer. Whether such a layer would form, or last at a process's temperature, isn't tested here. Each reactant and product is at its lowest found, in a cell of its own with the whole layer.", "the_layer_alone_in_rev-vdW-DF2": {"copies_by_their_bonds": {"Si to 2 Ir and 1 Si": 8, "Si to 2 Ir": 4}, "contacts_of_bonding_length_between_copies": {"Si–Si": 12}}, "search": "The learned potential PET-MAD began 18 scans and 40 guesses with the bonds half made, and refined the lowest. DFT tried 3 of its lowest paths, and a lower one may exist. Moves between sites are taken to be faster than the step.", "known_errors": ["Against 15 barriers of small molecules on Ru, Rh, Ir and NiAl, derived from measurements (three are those of functionals that match molecular beams, one of them RPBE), the mean absolute error was 0.41 eV (46% of the mean size) in rev-vdW-DF2, 0.50 (55%) in r²SCAN+rVV10, 0.35 (39%) in optB88-vdW and 0.16 (18%) in RPBE. On average rev-vdW-DF2 put the 7 from the gas 0.56 eV (77%) too low, the 5 splittings on the surface 0.29 eV (31%) too low and the 3 recombinations 0.28 eV (22%) too high. In rev-vdW-DF2, 29 differences between them of over 0.2 eV (0.87 on average) were 58% off, and 86% had the right sign. So rev-vdW-DF2 missed our pass mark (0.2 eV and 25%, with differences under 50% off and 85% right in sign). RPBE met it. Trends between faces are barely tested. No measured case had a halogen, a precursor or a large ligand, or was on Mo or a silicide.", "In all 26 whole reactions that were checked against tabulated enthalpies (of metal halides, carbonyls and RuO₄), all four methods put the way from the gaseous precursor to the film too far uphill, by a mean 1.6 to 1.9 eV a molecule (47% to 57% of the mean size). Their spread doesn't show this error, and how it's shared among the steps is unknown.", "That check is of clean faces. Among spectators only two values were checked, water's binding among O on Ru and CO's barrier to burning among O on Rh (with 0.44 of a layer, against the measured 0.5), and the mean absolute error was 0.18 eV (20% of the mean size) in rev-vdW-DF2, 0.33 (37%) in r²SCAN+rVV10, 0.18 (21%) in optB88-vdW and 0.27 (30%) in RPBE. These are too few for a pass.", "A lower arrangement may exist. A fragment that is no step's reactant has seldom had such a start.", "Of 161 random states and tops on covered faces, a search twice as long from another seed found one lower by over 0.1 eV for 29 (18%), by 1.12 eV at most, and only a higher one for 25. It found one for 1 of the 2 that had none.", "In 14 random cases with no spin in the narrower cells, VASP's r²SCAN+rVV10 gave the saddles' heights over their two ends within 0.008 eV of this program's on average (1.0% of their mean size), and 0.04 eV at worst."], "outcome": "The top is a saddle that was converged on DFT's forces, with a negative curvature along its mode. DFT relaxations from its two sides gave the structures before and after it. Those could stop at 0.05 eV/Å, so either may be a shelf and no true minimum.", "top_above_the_reactants_eV": {"covered": {"rev-vdW-DF2": 0.09, "r²SCAN+rVV10": 0.16, "optB88-vdW": 0.08, "RPBE": 0.09, "range": "0.08 eV, 76% of their mean size (0.08 eV without RPBE)"}}, "top_above_the_free_molecule_eV": {"covered": {"rev-vdW-DF2": -5.8, "r²SCAN+rVV10": -6.37, "optB88-vdW": -6.12, "RPBE": -4.55, "range": "1.82 eV, 32% of their mean size (0.57 eV without RPBE)", "signs": "agree"}, "clean": {"rev-vdW-DF2": -4.21, "r²SCAN+rVV10": -4.66, "optB88-vdW": -4.45, "RPBE": -3.12}}, "rise_of_the_top_from_the_clean_face_eV": {"rev-vdW-DF2": -1.59, "r²SCAN+rVV10": -1.71, "optB88-vdW": -1.67, "RPBE": -1.44, "range": "0.27 eV, 17% of their mean size (0.12 eV without RPBE)", "signs": "agree"}, "rates": {"about": "By transition-state theory, at kT/h over the highest in free energy of the top and the two sides, with no tunnelling, diffusion or count of equivalent paths. Where two fragments meet, a constant is per site, and is to be multiplied by both coverages. The adsorbate's atoms vibrate harmonically on a rigid slab, with imaginary modes and those under 50 cm⁻¹ raised to that, which understates the entropy of what is loosely bound. They leave out the layer's own vibrations and the entropy of its arrangements. The products apart have no energy here, so no rise to them is counted.", "°C": [200, 300, 400], "forward": {"rev-vdW-DF2_zero_point_change_to_the_top_eV": -0.03, "rev-vdW-DF2_prefactor_over_the_top_at_300_°C_per_s": "8.4e+12", "log10_rate_constant_per_s": {"rev-vdW-DF2": [12.2, 12.4, 12.5], "r²SCAN+rVV10": [11.4, 11.7, 11.9], "optB88-vdW": [12.3, 12.4, 12.5], "RPBE": [12.2, 12.3, 12.5], "range": [0.9, 0.7, 0.6], "range_without_RPBE": [0.9, 0.7, 0.6]}}, "from_the_gas": {"about": "Of an ideal gas that is trapped at every collision, and then either leaves or takes this step, on 15 sites a nm².", "collisions_per_site_and_s_at_10_Pa": [4600.0, 4200.0, 3900.0], "log10_chance_per_collision": {"rev-vdW-DF2": [0.0, 0.0, 0.0], "r²SCAN+rVV10": [0.0, 0.0, 0.0], "optB88-vdW": [0.0, 0.0, 0.0], "RPBE": [0.0, 0.0, 0.0], "range": [0.0, 0.0, 0.0], "range_without_RPBE": [0.0, 0.0, 0.0]}}}, "in_rev-vdW-DF2": {"apart": {"IrF6*": "Ir to 1 Si; F to 1 Si (×3)"}, "along_the_path": {"before": {"eV_against_the_top_on_the_structures_mesh": -0.07, "parting_Ir1–F4_Å": 2.18, "bonded": "Ir to 1 Si; F to 1 Si (×3)"}, "top": {"eV_against_the_top_on_the_structures_mesh": 0.0, "parting_Ir1–F4_Å": 2.44, "bonded": "Ir to 1 Si; F to 1 Si (×3)"}, "after": {"eV_against_the_top_on_the_structures_mesh": -2.64, "parting_Ir1–F4_Å": 3.11, "bonded": "Ir to 1 Si; F to 1 Si (×4)"}}, "at_the_top": {"bonds_to_the_slab_Å": {"Ir1–Si(l)": [2.5], "F4–Si(l)": [1.69], "F5–Si(l)": [1.68], "F6–Si(s)": [1.71]}, "own_bonds_Å": {"Ir1–F2": 1.93, "Ir1–F3": 1.88, "Ir1–F5": 2.17, "Ir1–F6": 2.18, "Ir1–F7": 1.91}, "bader_charge_e": -2.61, "bader_charges_e": {"Ir1": 1.43, "F2": -0.55, "F3": -0.51, "F4": -0.81, "F5": -0.82, "F6": -0.82, "F7": -0.54}, "work_function_eV": {"the_layer_alone": 4.72, "with_it": 5.59}, "wavenumbers_cm-1": "165i 50 54 98 104 128 144 157 175 197 209 235 260 295 310 496 503 526 527 599 631", "structure_Å": "Ir1 0.00 0.00 2.96; F2 -0.06 -1.89 3.35; F3 -1.15 0.61 4.32; F4 -0.34 2.39 2.58; F5 -1.95 -0.56 2.19; F6 1.44 -0.97 1.64; F7 1.64 0.53 3.80; Si(l) 0.29 1.71 1.16; Si(l) -2.13 -1.60 0.88; Si(s) 1.42 -1.12 -0.07"}}, "notes": ["On the clean face, the saddle's mode hardly changes the reacting Ir–F distance, so it's mainly another motion, such as a turn, a slide or an approach to the slab.", "Past the top further bonds part, to give IrF4* + 2 F*, so the path doesn't end at the equation's products.", "The two faces' tops are bound in unlike ways, so their difference includes a change of path."], "doubts": ["Some of these results are doubtful; see the notes after them."], "notes_on_the_results": {"doubts": ["IrF6* moves an atom of the slab or the layer by 0.87 Å, so it doesn't simply lie on the face as that was cut.", "In rev-vdW-DF2 2 of 5 starts of IrF6* didn't stay as they were. The lowest of those became IrF4* + 2 F*, 2.79 eV below the given state, which may be short-lived.", "On PET-MAD 29 of 112 starts of IrF6* broke up, so it may split as it lands. Its state is only the lowest that stayed whole.", "The top moves an atom of the slab or the layer by 0.89 Å, so it doesn't simply lie on the face as that was cut."]}, "run_times": ["a search for a fragment's layers with the learned potential PET-MAD (132 atoms): 5,184 s on 16 vCPUs (AMD EPYC).", "anneals by molecular dynamics, and relaxations with a learned potential, and not DFT (108 atoms): 85 s on one shared H100.", "relaxations with a learned potential, and not DFT (108 atoms): 2 s on one shared H100.", "rev-vdW-DF2 relaxation of a slab in our DFT code, 5 runs (108 atoms): 110 to 162 s each on 16 vCPUs (AMD EPYC).", "rev-vdW-DF2 single point on a slab in our DFT code, with a search for lower electronic states, 4 runs (108 to 115 atoms): 108 to 570 s each on 16 vCPUs (AMD EPYC, Intel Xeon).", "a search for a fragment's poses with the learned potential PET-MAD (115 atoms): 1,569 s on 16 vCPUs (Intel Xeon).", "a search for a step's saddles with the learned potential PET-MAD (115 atoms): 1,235 s on 16 vCPUs (Intel Xeon).", "rev-vdW-DF2 search for a saddle and its ends in our DFT code, with the learned potential PET-MAD choosing the steps (115 atoms): 7,717 s on 16 vCPUs (Intel Xeon).", "r²SCAN+rVV10 single point on a slab in our DFT code, with a search for lower electronic states, 2 runs (108 to 115 atoms): 137 to 178 s each on 16 vCPUs (AMD EPYC).", "optB88-vdW single point on a slab in our DFT code, with a search for lower electronic states, 2 runs (108 to 115 atoms): 44 to 91 s each on 16 vCPUs (AMD EPYC, Intel Xeon).", "RPBE single point on a slab in our DFT code, with a search for lower electronic states, 2 runs (108 to 115 atoms): 56 to 66 s each on 16 vCPUs (AMD EPYC, Intel Xeon).", "rev-vdW-DF2 force constants of an adsorbate by finite differences in our DFT code, 2 runs (115 atoms): 815 to 878 s each on 16 vCPUs (AMD EPYC, Intel Xeon)."]}